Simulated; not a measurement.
{"formula": "ScNiCu2", "space_group": "I-4m2", "property": "optical response and colour of a metal", "method": {"name": "r²SCAN", "program": "dft", "known_error": "In our tests on 21 metals, its reflectance near 633 nm missed the measured one by 4 percentage points in the median, but by 19 to 28 in copper, TiN and AuAl₂, and in an earlier test by 38 in VN."}, "notes": ["The spectrum is that of independent particles, without local fields or spin–orbit coupling. The free electrons' damping isn't calculated, but taken as 0.1 eV. The transitions between bands are smeared by 0.1 eV, and their lifetimes, which would smooth peaks and dips, are left out.", "A reflectance is a flat surface's at normal incidence, and the colour is that of its mirror reflection in daylight. They and ε are means over polarisations. The film is free-standing and has that mean ε, and the sunlight is AM1.5G. The sphere is far smaller than the wavelength, and a value for a range is a mean over photon energy.", "r²SCAN puts the filled d bands of Cu too high, so any transitions from them begin too low, in a true metal by some tenths of an eV.", "The lowest plasmon is taken as the first energy at which ε₁ rises through zero with an ε₂ under 2, or under 5 if that zero is sharp. The strongest peak of energy loss can lie far higher. Over 8 eV ε₁ often grazes zero, so the plasmon can be many eV wide, and another zero could have counted. Its energy hasn't been tested against measurement."], "caution": "The crystal's structure or ground state is in some doubt; see the notes after the results.", "structure": {"cell": {"a": 3.737, "c": 7.596}, "sites": [["Sc", "2a", 0, 0, 0], ["Ni", "2c", 0, 0.5, 0.25], ["Cu", "2b", 0, 0, 0.5], ["Cu", "2d", 0, 0.5, 0.75]], "relaxed_in": "r²SCAN", "starting_structure": "a calculated one from the Alexandria database"}, "values": {"unscreened_plasma_energy_of_free_electrons_eV": 4.45, "polarisation_of_plasmon_and_onset": "none, as they are those of the mean ε", "lowest_plasmon_eV": 12.98, "interband_onset_eV": null, "reflectance_percent": {"450 nm": 54, "550 nm": 54, "633 nm": 56, "650 nm": 56}, "permittivity_at_633_nm": {"ε1": 2.9, "ε2": 25}, "interband_ε2": {"0.5 eV": 12, "0.75 eV": 14, "1 eV": 21, "1.25 eV": 28, "1.5 eV": 24, "2 eV": 24, "3 eV": 17, "5 eV": 7.8}, "colour_CIELAB": {"L*": 79, "a*": 2, "b*": 1, "C*": 2}, "sunlight_absorbed_by_an_opaque_piece_percent": 45, "daylight_through_a_10_nm_film_percent": 21, "width_of_hyperbolic_range_eV": 0.0, "absorption_of_a_small_sphere_in_water_um2_per_um3": {"400 to 700 nm": 13, "700 to 1350 nm": 4.4}, "mean_interband_ε2_from_800_to_2500_nm": 20}, "ground_state": {"method": "r²SCAN", "program": "dft", "energy_above_hull_meV_per_atom": 88, "magnetic_order": "none"}, "notes_on_the_results": {"notes": ["The free electrons' plasma energy is 4.45 eV (4.4 across c and 4.5 along c). The mean ε₁ first rises through zero at 0.76 eV, but with an ε₂ of 19 that is too damped to count as a plasmon. The lowest zero that is sharp, or has little loss, is the plasmon at 12.98 eV.", "Up to 8 eV, the mean ε₂ of the transitions between bands has local peaks of 29 at 1.2 eV and 3.8 at 7.4 eV. It is already over 1 at 0.3 eV, the lowest energy that is looked at, so no onset is given. A clear window, in which it stays under 1 just above the plasmon, is looked for only where the plasmon lies under 5 eV.", "At 633 nm, by axis, ε is −0.75 + 27i across c and 10 + 21i along c. Depending on the polarisation, it reflects 59% across c and 50% along c, a contrast of 9 points.", "The absorption of a small sphere of it in water has no strong, clear peak between 0.5 and 5 eV, but rises to 68 μm² per μm³ by 5 eV. The sphere's plasmon needs ε₁ near −3.5 and a small ε₂.", "From 1.93 eV to 2.91 eV, ε₁ is negative for one polarisation and positive for another, and that is the widest of several such stretches. But to count as hyperbolic it has to be larger in size than ε₂ in both, and no such range is 0.05 eV wide. Within that stretch it comes nearest at 2.20 eV, where ε is −3.5 + 21i across c and 8.6 + 21i along c.", "The remaining notes are on the crystal's structure and ground state.", "Another structure of this formula, one from Alexandria in space group I4/mmm, lies 30 meV per atom below the crystal."]}, "run_times": {"this_property": ["r²SCAN single point with independent-particle optics (4 atoms, 1,024 k-points, 62 bands, k·p interpolation between the k-points): 44 s on 4 vCPUs (Intel Xeon)."]}}